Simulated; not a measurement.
{"formula": "TaNb6Mo5", "space_group": "Cmmm", "property": "relaxed structure and formation energy", "method": {"name": "r²SCAN", "program": "dft", "known_error": "On alloys and other crystals with few anions or none in our tests, it missed measured formation enthalpies by 0.05 eV per atom and volumes by 1.5% on average. Its competing phases and elements may have used any of our builds. Put on one zero, their energies agreed within 0.13 meV per atom in nine of ten, but about one magnetic run in fifty ended in another state."}, "notes": ["A learned potential took the relaxation's first steps, and DFT finished it. No distortion of lower symmetry was looked for, except any that an order of spins or orbitals brings, so the crystal may be unstable against one.", "The values with spin–orbit coupling rest on a further run, with no atom moved. All the others leave it out.", "The hull is built from a list of measured and predicted phases of these elements, in the same method. Most of those were relaxed by a learned potential and then loosely by DFT, which in a few left the potential's cell as it was.", "In our tests the cohesive energies of 22 transition metals missed by 0.4 eV per atom on average, and a compound carries its elements' errors in proportion.", "The states at the Fermi level are averaged over about 0.1 eV.", "A label such as Nb1 counts that element's sites, in the structure's order.", "The formation energy is relative to bcc Ta, bcc Nb and bcc Mo.", "Our list of phases has no other structure of this formula, so none was compared."], "structure": {"cell": {"a": 4.571, "b": 13.674, "c": 6.482}, "sites": [["Ta", "2a", 0, 0, 0], ["Nb", "4l", 0, 0.5, 0.2542], ["Nb", "8n", 0, 0.1689, 0.2525], ["Mo", "2d", 0, 0, 0.5], ["Mo", "4i", 0, 0.3351, 0], ["Mo", "4j", 0, 0.3328, 0.5]], "relaxed_in": "r²SCAN", "before_relaxation": {"source": "a calculated one from the Alexandria database", "space_group": "Cmmm", "cell": {"a": 4.596, "b": 13.758, "c": 6.489}, "sites": [["Ta", "2a", 0, 0, 0], ["Nb", "4l", 0, 0.5, 0.2535], ["Nb", "8n", 0, 0.1686, 0.2522], ["Mo", "2d", 0, 0, 0.5], ["Mo", "4i", 0, 0.3346, 0], ["Mo", "4j", 0, 0.333, 0.5]]}}, "values": {"formation_energy_eV_per_atom": -0.103, "energy_above_hull_meV_per_atom": 28, "cohesive_energy_eV_per_atom": 6.33, "band_gap_eV": 0.0, "states_at_fermi_level_per_eV_per_atom": 0.65, "unenhanced_sommerfeld_coefficient_mJ_per_K2_per_mol_of_atoms": 1.53, "density_g_per_cm3": 9.98, "volume_Å3_per_atom": 16.88, "magnetic_order": "none", "formation_energy_with_spin_orbit_eV_per_atom": -0.104, "band_gap_with_spin_orbit_eV": 0.0, "states_at_fermi_level_with_spin_orbit_per_eV_per_atom": 0.65, "dimensions_of_bonding": 3, "is_polar": false, "nearest_neighbours_Å": {"Nb–Mo": 2.76, "Ta–Nb": 2.82}, "neighbours": {"Ta": "8 Nb (4 at 2.82 and 4 at 2.83 Å) and 6 Mo (4 at 3.21 and 2 at 3.24 Å)", "Nb1": "6 Mo at 2.79 Å, 2 Ta at 2.82 Å and 6 Nb (1 at 3.19, 4 at 3.25 and 1 at 3.30 Å)", "Nb2": "7 Mo at 2.76 to 2.81 Å, 1 Ta at 2.83 Å and 6 Nb at 3.19 to 3.27 Å", "Mo1": "8 Nb (4 at 2.79 and 4 at 2.81 Å), 4 Mo at 3.23 Å and 2 Ta at 3.24 Å", "Mo2": "8 Nb (2 at 2.79, 2 at 2.80 and 4 at 2.81 Å), 2 Ta at 3.21 Å and 4 Mo (2 at 3.24 and 2 at 3.26 Å)", "Mo3": "8 Nb (2 at 2.76 and 6 at 2.79 Å) and 6 Mo (2 at 3.22, 2 at 3.23 and 2 at 3.24 Å)"}, "lowest_mixture_of_other_formulas": [{"formula": "Nb3Mo2", "space_group": "I4/mmm", "share_of_atoms": 0.625, "formation_energy_eV_per_atom": -0.117, "structure_is_from": "Alexandria"}, {"formula": "Ta2Nb3Mo4", "space_group": "P-3m1", "share_of_atoms": 0.375, "formation_energy_eV_per_atom": -0.156, "structure_is_by_analogy": true}], "energy_above_that_mixture_meV_per_atom": 28}, "notes_on_the_results": {"notes": ["The relaxed crystal is itself among the listed phases, one from Alexandria.", "No lower state came from starting with parallel spins."]}, "run_times": {"relaxation_and_ground_state": ["The learned potential PET-MAD, first guess at the structure, which DFT may not use (12 atoms): 13 s on 4 vCPUs (AMD EPYC).", "r²SCAN single point, 5 runs (12 atoms): from 10 s (160 k-points, light settings) to 29 s (432 k-points) on 4 vCPUs (AMD EPYC), summing to 1.8 min.", "r²SCAN relaxation, 2 runs (12 atoms, 5 steps): 13 s (192 k-points) and 18 s (432 k-points) on 16 vCPUs (AMD EPYC).", "r²SCAN single point with band energies (12 atoms, 216 k-points, bands at 214 k-points): 16 s on 16 vCPUs (AMD EPYC).", "r²SCAN single point with density of states (12 atoms, 135 k-points, 1,080-point k-mesh for the density of states): 10 s on 16 vCPUs (AMD EPYC).", "r²SCAN+SOC single point with density of states (12 atoms, 135 k-points, 1,080-point k-mesh for the density of states): 40 s on 16 vCPUs (AMD EPYC).", "Together these used 34 vCPU-minutes."]}}